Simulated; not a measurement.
{"film": "amorphous Ga–Zn oxide (Ga:Zn = 1:5)", "defect": "an added water molecule", "method": "Plane-wave PAW DFT in our DFT code, at the one k-point (¼, ¼, ¼) and at the film's own fixed lattice. r²SCAN found the structures, with the middle of a smooth cutoff at 330 eV in the searches and then at 540 eV. HSE06, DD-PBE0 and HISS are single points at those structures, at 510 eV. DD-PBE0 has 1/ε∞ = 0.288 of exact exchange, by the film's calculated ε∞, and HISS is a double range-separated hybrid. An even number of electrons was relaxed without spin, and then tested for a lower magnetic state in r²SCAN, but not in the hybrids. \"HSE06, relaxed\" is no single point, but has each structure converged again in HSE06. At each charge DFT relaxed starting structures about the site. Where a first round of those gave a form of the wanted sort, with an even number of electrons, a learned potential proposed more. The lowest form of that sort was taken, which needn't be the lowest in the cell. Where hops were searched, it then settled, step by step, into any lower minimum that it reaches with its charge kept, either over less than 0.2 eV or, if that minimum is no hop away, by a way no higher than its lowest hop. The film wasn't annealed about it. Only the neutral molecule was searched, whole or split into two hydroxyls. For those, each H in turn was also tried on every O within 6 Å of the chosen one, so they needn't be neighbours. The first starts lay within about 3.5 Å of the chosen O, and were followed wherever they relaxed to. No dispersion correction was added, which would lower a molecule's energy in the film. Its turning and rattling are treated as harmonic vibrations, which is crude in a wide void. A formation energy counts from the free molecule at rest. A site that has no such form, as one that traps nothing, has no value. Two sites that lead to one form count once. Each quantity is over the sites that have it in all the methods shown, if there are at least four, and a method that lacks over a fifth of its sites isn't shown. Any groups are by the metals about the defect's anion, or for a level or a filling about the O that was taken out.", "film's_making": "The film is modelled by 7 cubic, periodic and stoichiometric cells of 150 atoms, with no surface and no hydrogen of their own. A learned potential cooled each from a melt, at 30 K/ps from 1,900 to 700 K, at no pressure. Most compositions were cooled more slowly, but those like this one then tend to crystallise. 1 more of this film's cells was dropped for beginning to crystallise. r²SCAN relaxed the cells to zero pressure, though a cube keeps a shear stress of about 1 GPa, and aged them: it put a vacancy (neutral, and +2) or a proton at each O, or a hydride beside each metal atom, relaxed, undid that and relaxed again, and kept any form that was over 0.04 eV lower with no O–O or metal–metal bond. A wider search can still find lower ones. A sputtered or ALD film isn't made so, and its structure may differ.", "known_errors": {"levels": "At 30 sites of ten such defects in three compositions, r²SCAN's search was repeated with up to twice the starts and other random shakes. Of their 55 forms, 51 kept their energy within 0.05 eV. The other four differed by 0.3 to 0.5 eV (20 to 35% of r²SCAN's mean gap), two each way, so a search can miss a lower form. In cells four times as large, relaxed again in r²SCAN at the lower cutoff and with no new search, 55 formation energies moved by 0.13 eV, and 39 levels by 0.12 (root mean squares; both about 9% of that gap). Those of charged added O, of two holes and of two trapped electrons moved by up to 0.5. At the same structures, 16 r²SCAN levels differed in VASP by 0.04 eV, and 47 formation energies by 0.08 (root mean squares; 3 and 6% of that gap)."}, "lab_check": {"levels": "No energy or level of this defect in an amorphous film was compared with a measurement, so those and their trends with composition are unchecked. In crystals, the enthalpies of making Zn(OH)₂, GaOOH and In(OH)₃ from their metals' oxides and water vapour were compared with measured ones, at 298 K and with r²SCAN's harmonic modes. HSE06's were 20% off (0.14 eV for each H₂O; a root mean square), within our bar of 0.2 eV, DD-PBE0's 19%, HISS's 18% and r²SCAN's 6%. HSE06's changes between metals were off by 97% of the measured changes (0.2 eV), which misses our bar of 50%, mostly as it binds GaOOH's water too weakly. The other hybrids' were about as far off, and r²SCAN's by 25%."}, "density_g/cm³": 5.27, "sites": "7 in 7 cells, each an O that was chosen beside its cell's widest void", "of_which_are_in_a_lower_form_of_their_cell,_to_which_the_defect_led,_and_needn't_be_typical": 1, "mean_gap_eV": {"r²SCAN": 1.32, "HSE06": 2.52, "DD-PBE0": 3.59, "HISS": 3.41, "HSE06, relaxed": 2.55}, "the formation energy at charge 0, as two hydroxyls, in eV": {"sites": 7, "mean": {"r²SCAN": -1.57, "HSE06": -1.3, "DD-PBE0": -1.34, "HISS": -1.45, "HSE06, relaxed": -1.29}, "standard_deviation": {"r²SCAN": 0.31, "HSE06": 0.32, "DD-PBE0": 0.34, "HISS": 0.36, "HSE06, relaxed": 0.32}, "least": {"r²SCAN": -1.97, "HSE06": -1.73, "DD-PBE0": -1.8, "HISS": -2.0, "HSE06, relaxed": -1.73}, "most": {"r²SCAN": -1.02, "HSE06": -0.73, "DD-PBE0": -0.76, "HISS": -0.86, "HSE06, relaxed": -0.73}}, "the formation energy at charge 0, as a whole molecule, in eV": {"sites": 6, "mean": {"r²SCAN": -0.88, "HSE06": -0.56, "DD-PBE0": -0.59, "HISS": -0.66, "HSE06, relaxed": -0.56}, "standard_deviation": {"r²SCAN": 0.28, "HSE06": 0.28, "DD-PBE0": 0.28, "HISS": 0.28, "HSE06, relaxed": 0.28}, "least": {"r²SCAN": -1.15, "HSE06": -0.81, "DD-PBE0": -0.82, "HISS": -0.94, "HSE06, relaxed": -0.79}, "most": {"r²SCAN": -0.45, "HSE06": -0.13, "DD-PBE0": -0.16, "HISS": -0.23, "HSE06, relaxed": -0.14}}, "the energy of the lowest two hydroxyls over the lowest whole molecule's, in eV": {"sites": 6, "mean": {"r²SCAN": -0.68, "HSE06": -0.72, "DD-PBE0": -0.74, "HISS": -0.77, "HSE06, relaxed": -0.72}, "standard_deviation": {"r²SCAN": 0.48, "HSE06": 0.51, "DD-PBE0": 0.53, "HISS": 0.55, "HSE06, relaxed": 0.51}, "least": {"r²SCAN": -1.34, "HSE06": -1.44, "DD-PBE0": -1.48, "HISS": -1.6, "HSE06, relaxed": -1.44}, "most": {"r²SCAN": -0.04, "HSE06": -0.05, "DD-PBE0": -0.06, "HISS": -0.12, "HSE06, relaxed": -0.05}}}